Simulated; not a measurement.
{"formula": "Al2Mo3O12", "space_group": "P2_1/c", "property": "relaxed structure and ground state", "method": {"name": "r²SCAN+D3", "program": "dft", "in_general": "The crystal is relaxed with density functional theory in a plane-wave PAW code, using r²SCAN+D3, with spin. That is r²SCAN, a meta-GGA functional, with the D3(BJ) correction for dispersion forces. DFT starts from a learned potential's guess (PET-MAD or PET-OMat) where that lies near the starting structure, and from the starting structure too where the guess goes far. A few collinear magnetic orders are tried wherever a moment survives, and the relaxation keeps the starting symmetry unless such an order lowers it. All this is at 0 K, for perfectly ordered crystals, without zero-point energy, spin–orbit coupling or a Hubbard U. D3 adds an attraction between pairs of atoms, whose strength goes by their elements and their numbers of neighbours. It is used with Becke–Johnson damping and without its three-body term. D4 has one, but its pair terms differ too, since they depend on charges and have other fitted numbers. In the binding between layers, chains or molecules, that difference outweighed the triples in about half of 38 crystals that we compared. For some elements the pairs' strength can change abruptly with the number of neighbours, which put steps of up to 75 meV per atom in the energies of their measured crystals as we scaled the cells. Such steps turned up with Cr, Mn, Fe, Co, Ni, Ge, Mo, Tc, Ru, Pd, In, Sn, W, Re, Tl and Pb, though seldom with some of them."}, "notes": ["The dispersion term of r²SCAN+D3 can change abruptly with an atom's number of neighbours. As we scaled measured crystals' cells, this put steps of up to 13 meV per atom in the energies of some with Mo. We didn't check this crystal or its elements' references for such a step. One could make its cell and energy wrong."], "caution": "Some of these results are doubtful; see the notes after them.", "structure": {"cell": {"a": 15.326, "b": 8.956, "c": 15.276, "beta": 109.38}, "sites": [["Al", "4e", 0.0451, 0.0406, 0.1744], ["Al", "4e", 0.1849, 0.025, 0.567], ["Al", "4e", 0.3192, 0.5341, 0.4381], ["Al", "4e", 0.4155, 0.5151, 0.811], ["Mo", "4e", 0.0194, 0.7453, 0.0166], ["Mo", "4e", 0.1374, 0.1273, 0.7766], ["Mo", "4e", 0.2121, 0.6308, 0.8609], ["Mo", "4e", 0.2485, 0.1131, 0.1085], ["Mo", "4e", 0.3854, 0.6151, 0.2349], ["Mo", "4e", 0.4878, 0.2473, 0.4943], ["O", "4e", -0.0017, 0.6081, 0.5838], ["O", "4e", 0.0251, 0.6888, 0.4091], ["O", "4e", 0.0513, 0.5009, 0.2798], ["O", "4e", 0.0709, 0.1153, 0.5041], ["O", "4e", 0.0946, 0.1885, 0.2653], ["O", "4e", 0.1237, 0.655, 0.0773], ["O", "4e", 0.1208, 0.6012, 0.7561], ["O", "4e", 0.1403, 0.0751, 0.1214], ["O", "4e", 0.1725, 0.0897, 0.6806], ["O", "4e", 0.1921, 0.5404, 0.9545], ["O", "4e", 0.2364, 0.1175, 0.8768], ["O", "4e", 0.2277, 0.6756, 0.3795], ["O", "4e", 0.2456, 0.207, 0.561], ["O", "4e", 0.272, 0.5225, 0.5362], ["O", "4e", 0.2974, 0.5621, 0.1331], ["O", "4e", 0.3154, 0.5614, 0.8511], ["O", "4e", 0.3349, 0.1047, 0.2179], ["O", "4e", 0.3645, 0.5512, 0.3354], ["O", "4e", 0.3913, 0.6883, 0.7372], ["O", "4e", 0.412, 0.1057, 0.9966], ["O", "4e", 0.4019, 0.6864, 0.4994], ["O", "4e", 0.4418, 0.1503, 0.3898], ["O", "4e", 0.4898, 0.5364, 0.2338], ["O", "4e", 0.4983, 0.6285, 0.91]], "relaxed_in": "r²SCAN+D3", "starting_structure": "a measured one from the Crystallography Open Database", "before_relaxation": {"space_group": "P2_1/c", "cell": {"a": 15.425, "b": 9.044, "c": 15.38, "beta": 109}, "sites": [["Al", "4e", 0.05, 0.046, 0.177], ["Al", "4e", 0.179, 0.029, 0.562], ["Al", "4e", 0.313, 0.526, 0.432], ["Al", "4e", 0.42, 0.521, 0.811], ["Mo", "4e", 0.018, 0.745, 0.0154], ["Mo", "4e", 0.1318, 0.122, 0.7738], ["Mo", "4e", 0.2194, 0.626, 0.8663], ["Mo", "4e", 0.2563, 0.111, 0.113], ["Mo", "4e", 0.3805, 0.618, 0.2335], ["Mo", "4e", 0.4888, 0.247, 0.4923], ["O", "4e", 0.0095, 0.608, 0.5897], ["O", "4e", 0.0155, 0.68, 0.4064], ["O", "4e", 0.046, 0.501, 0.2805], ["O", "4e", 0.0737, 0.128, 0.5022], ["O", "4e", 0.0958, 0.19, 0.2648], ["O", "4e", 0.1197, 0.646, 0.0667], ["O", "4e", 0.1236, 0.599, 0.7616], ["O", "4e", 0.1482, 0.069, 0.1282], ["O", "4e", 0.1676, 0.083, 0.6779], ["O", "4e", 0.2013, 0.528, 0.9563], ["O", "4e", 0.2314, 0.105, 0.8707], ["O", "4e", 0.2307, 0.683, 0.3892], ["O", "4e", 0.2506, 0.208, 0.5708], ["O", "4e", 0.2727, 0.515, 0.5369], ["O", "4e", 0.2946, 0.57, 0.1326], ["O", "4e", 0.3225, 0.557, 0.8495], ["O", "4e", 0.3445, 0.098, 0.2175], ["O", "4e", 0.3562, 0.563, 0.3312], ["O", "4e", 0.397, 0.697, 0.7363], ["O", "4e", 0.4036, 0.115, 0.986], ["O", "4e", 0.4073, 0.673, 0.5047], ["O", "4e", 0.4471, 0.139, 0.3917], ["O", "4e", 0.4817, 0.52, 0.2317], ["O", "4e", 0.498, 0.642, 0.9096]]}}, "values": {"volume_Å3_per_atom": 14.54, "density_g_per_cm3": 3.58, "formation_energy_eV_per_atom": -2.46, "band_gap_eV": 4.26, "least_direct_gap_eV": 4.28, "magnetic_order": "none"}, "measured": ["The calculation began from the structure of COD 1530062 (Harrison et al., Journal of Solid State Chemistry, 1988)."], "notes_on_the_results": {"notes": ["Relaxed Al₂Mo₃O₁₂: space group P2_1/c, 136 atoms in the primitive cell, 14.54 Å³ per atom, 3.58 g/cm³", "Neighbours: Al1, Al2, Al3 and Al4 have 6 O at 1.85 to 1.92 Å [AlO₆ octahedron, angles 87 to 94°]. Mo1, Mo2, Mo3, Mo4, Mo5 and Mo6 have 4 O at 1.75 to 1.77 Å [MoO₄ tetrahedron]. O1, O2, O3, O4, O5, O6, O7, O8, O9, O10, O11, O12, O13, O14, O15, O16, O17, O18, O19, O20, O21, O22, O23 and O24 have 1 Mo at 1.75 to 1.77 Å and 1 Al at 1.85 to 1.92 Å (Mo–O–Al 131 to 169°). The shortest Al–Mo distance is 3.35 Å.", "Formation energy: −2.460 eV per atom, from fcc Al (space group Fm-3m), bcc Mo (space group Im-3m) and O₂ molecules.", "D3's coefficients for Mo aren't steady in this crystal. As its lengths go from 85% to 102%, their change moves D3's energy by 20 meV per atom, by the program s-dftd3. In our tests of HSE06+D3, crystals in which it moved by over 8 meV per atom typically came out 2% larger in volume than in r²SCAN+rVV10, and others 3% smaller. So this cell and its energy may be false.", "Magnetism: no moments survive from a start with parallel spins.", "Band gap (r²SCAN+D3): 4.26 eV, indirect, from Γ to the zone-boundary point k = (0.5, 0.5, −0.5). The least direct gap is 4.28 eV, at the zone-boundary point k = (0.5, 0, 0). Here k is in the reciprocal axes of the conventional cell."], "on_the_method": {"caveats": ["D3's coefficients for Mo aren't steady in this crystal. As its lengths go from 85% to 102%, their change moves D3's energy by 20 meV per atom, by the program s-dftd3. In our tests of HSE06+D3, crystals in which it moved by over 8 meV per atom typically came out 2% larger in volume than in r²SCAN+rVV10, and others 3% smaller. So this cell and its energy may be false.", "D3's coefficients change steeply with this crystal's size, which may have given it a false cell, energy, modulus or magnetic order."]}}, "run_times": {"this_calculation": ["The learned potential PET-MAD, first guess at the structure, which DFT may not use (136 atoms): 55 s on 4 vCPUs (AMD EPYC).", "r²SCAN+D3 single point, 2 runs (136 atoms): 61 s (9 k-points, spin-polarised) and 98 s (24 k-points) on 16 vCPUs (Intel Xeon).", "r²SCAN+D3 relaxation (136 atoms, 9 k-points, 6 steps): 99 s on 16 vCPUs (Intel Xeon).", "r²SCAN+D3 single point with band energies, 2 runs (136 atoms, 9 k-points): 98 s (bands at 34 k-points) and 1.9 min (bands at 27 k-points) on 16 vCPUs (AMD EPYC).", "s-dftd3, D3 dispersion energies at several volumes (136 atoms): 1 s on 4 vCPUs (AMD EPYC).", "Together these used 2.2 vCPU-hours."]}}